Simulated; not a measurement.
{"formula": "Bi8Se9", "space_group": "R-3m", "property": "dilute substitutional solute", "of": {"solute": "Zn"}, "method": {"name": "r²SCAN+rVV10 supercell, relaxed in a fixed cell and corrected for its strain", "program": "dft", "known_error": "In pure non-magnetic metals, plain r²SCAN missed 22 measured heats of solution by 0.13 eV on average and up to 0.5, 32 changes of volume by 0.6 Å³ and up to 3.8, with transition metals' the worst, and 18 bindings with a vacancy by 0.07 eV and up to 0.2, and all three heats at saturation were 0.3 to 0.7 eV too high; no compound was checked."}, "notes": ["One atom of Zn took the place of one of Bi or Se in a supercell of 136 atoms that repeats every 11.1 Å, and the atoms were relaxed in the fixed cell. Each of nine unlike sites was calculated.", "An element's sites are numbered in the order in which the structure lists them.", "The values leave out spin–orbit coupling."], "caution": "Some of these results are doubtful; see the notes after them.", "values": {"replaces": "Bi", "site": ["Bi", "6c", 0, 0, 0.4106], "heat_of_solution_from_its_element_eV": -0.42, "chemical_potential_of_the_replaced_atom_for_that_heat_from_its_element_eV": 0.0, "heat_of_solution_at_saturation_eV": 0.51, "change_of_volume_Å3_per_solute_atom": -12.6}, "structure": {"cell": {"a": 4.19, "c": 99.802}, "sites": [["Bi", "6c", 0, 0, 0.1154], ["Bi", "6c", 0, 0, 0.1755], ["Bi", "6c", 0, 0, 0.3525], ["Bi", "6c", 0, 0, 0.4106], ["Se", "3a", 0, 0, 0], ["Se", "6c", 0, 0, 0.0621], ["Se", "6c", 0, 0, 0.2367], ["Se", "6c", 0, 0, 0.2989], ["Se", "6c", 0, 0, 0.4643]], "relaxed_in": "r²SCAN+rVV10", "starting_structure": "a calculated one from the Materials Project"}, "ground_state": {"method": "r²SCAN+rVV10", "program": "dft", "energy_above_hull_meV_per_atom": 4, "magnetic_order": "none"}, "notes_on_the_results": {"notes": ["Its heat of solution on Bi4 is −0.42 eV, counted from hcp Zn (space group P6_3/mmc), so dissolving it gives off heat. That is for the growth of the host that favours the solute most, with a chemical potential, counted from the element at 0 K, of 0.00 eV for Bi, in equilibrium with elemental Bi. The heat would be −0.37 eV on Bi1, −0.25 eV on Bi3, 1.20 eV on Bi2, 1.37 eV on Se5, 1.44 eV on Se2, 1.51 eV on Se4, 1.88 eV on Se3 and 2.01 eV on Se1, in the growth that favours each. At saturation the heat on Bi4 is 0.51 eV, with chemical potentials, counted from the elements at 0 K, of −0.93 eV for Zn and 0.00 eV for Bi, in equilibrium with elemental Bi, solid Bi₂Se₃ from the Materials Project and solid ZnSe from the Materials Project. The higher the heat at saturation, the less dissolves.", "With the Zn on Bi4, relaxing moves the nearest atoms: 6 Se by 0.01 Å inwards on average. The Zn ends 1.01 Å off the site, and as nearest neighbours has 3 Se at 2.42 Å. By the cell's stress and the host's bulk modulus, each atom of Zn would shrink the crystal by 12.6 Å³, or 42% of a mean atom's volume. The solute is set against the supercell relaxed without it, which lies 0.03 eV above the undistorted crystal. This state has no moments, and no run started with one on the solute.", "On Bi1 the Zn would change the volume by −11.7 Å³, ends 0.96 Å off the site, and has 3 Se at 2.42 Å. On Bi3 it would change the volume by −14.3 Å³, ends 0.99 Å off the site, and has 3 Se at 2.42 Å. On Bi2 it would change the volume by −4.1 Å³, ends 0.79 Å off the site, and has 3 Bi at 2.68 to 2.71 Å. On Se5 it would change the volume by −5.9 Å³, ends 0.54 Å off the site, and has 5 Bi at 2.79 to 3.34 Å.", "No site between the atoms was calculated. Each cell was relaxed again after the Zn had been pushed 0.3 Å off its place, so that no symmetry could hold it. That gained no more than 0.02 eV. A lower form may still have been missed. Zero-point motion and the entropy of vibrations are left out.", "Only the neutral solute was calculated. The host's bands only touch or overlap slightly, so the real crystal may have a gap, and a charged solute may then cost less.", "The remaining notes are on the crystal's structure and ground state.", "The ground state's bands, in r²SCAN+rVV10, touch or overlap only slightly, and that functional can close a real gap.", "Spin–orbit coupling takes the ground state's density of states at the Fermi level from 0.04 to 0.09 per eV per atom."]}, "run_times": {"this_property": ["Choice of a supercell: 2 s on 16 vCPUs (AMD EPYC).", "r²SCAN+rVV10 single point (17 atoms, 96 k-points): 29 s on 16 vCPUs (AMD EPYC).", "r²SCAN+rVV10 single point, 30 runs: from 28 s (17 atoms, 96 k-points) to 13 min (136 atoms, 12 k-points, spin-polarised) on 16 vCPUs (AMD EPYC), summing to 2.6 h.", "r²SCAN+rVV10 relaxation in a fixed cell, 30 runs (136 atoms, 4 k-points): from 2.3 min (5 steps) to 12 min (18 steps) on 16 vCPUs (AMD EPYC), summing to 2.7 h.", "Together these used 86 vCPU-hours.", "Its runs, timed or not, include those on the perfect crystal, but not any shared ones behind its elements' energies and its competing phases."]}}